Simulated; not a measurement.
{"formula": "CH5ClNO3PZn", "space_group": "P2_1/c", "property": "orbital make-up of the electronic states", "method": {"name": "r²SCAN+rVV10, with Löwdin's projections of the states", "program": "our DFT code", "known_error": "In our tests on 61 crystals, our DFT code and VASP agreed within 0.05 eV on a centre and 1 point on a share nine times in ten, but another choice of orbitals often changes a share by 10 to 60% of itself, and typically moves a centre by 0.1 eV, or by 0.3 for an early metal's d and 0.7 for a metal's p."}, "notes": ["Our DFT code projects the states on free atoms' orbitals, made orthogonal by Löwdin's method, and our own script averages over energy, so counts and shares are approximate.", "A shell's centre is the mean energy of the middle 80% of its filled states, over all its element's atoms, and its marks are the means around their 10% and 90% points. Its count includes its share of the bonds, so a formally empty shell has one too.", "What a shell has below the lowest energy that is counted, as in the 2s bands of N, O and F, is left out, so its count can be short.", "In our tests against measurement (in arXiv:1505.05245 and arXiv:2007.11150), r²SCAN put the d states of Zn and Cd 1.6 to 3.2 eV too high.", "Energies are from the valence-band top, and states are counted down to −12 eV, or −17 for Zn 3d. A shell may have gaps between its marks, so its centre is a mean and needn't be a level. Weight in a distant band can pull a mark far out, and the centre too.", "The shares of the highest filled and the lowest empty state are means over any states that are degenerate with them. Those within 0.3 eV can differ, since a flatter band nearby can outweigh that state.", "The remaining notes are on the crystal's structure and ground state.", "The gap in r²SCAN+rVV10 is typically 20 to 30% too narrow, by our tests."], "caution": "Some of these results are doubtful; see the notes after them.", "structure": {"cell": {"a": 4.686, "b": 15.547, "c": 8.074, "beta": 107.23}, "sites": [["N", "4e", 0.2089, 0.1039, 0.1727], ["H", "4e", 0.0816, 0.527, 0.2366], ["H", "4e", 0.0421, 0.1326, 0.0767], ["H", "4e", 0.2762, 0.0408, 0.4115], ["H", "4e", 0.2856, 0.0518, 0.1195], ["H", "4e", 0.3854, 0.1471, 0.2116], ["Zn", "4e", 0.4166, 0.6807, 0.8296], ["C", "4e", 0.0955, 0.0738, 0.3163], ["P", "4e", 0.0487, 0.6629, 0.0864], ["O", "4e", 0.2078, 0.6202, 0.9689], ["O", "4e", 0.2097, 0.2212, 0.5068], ["O", "4e", 0.2688, 0.7077, 0.241], ["Cl", "4e", 0.4469, 0.5869, 0.625]], "relaxed_in": "r²SCAN+rVV10", "starting_structure": "a measured one from the Crystallography Open Database"}, "values": {"filled_shells": {"N 2p": {"electrons_per_atom": 3.8, "centre_eV": -7.01, "lower_mark_eV": -8.2, "upper_mark_eV": -3.9}, "H 1s": {"electrons_per_atom": 0.5, "centre_eV": -5.76, "lower_mark_eV": -8.1, "upper_mark_eV": -2.8}, "Zn 3d": {"electrons_per_atom": 9.9, "centre_eV": -3.86, "lower_mark_eV": -5.2, "upper_mark_eV": -1.7}, "C 2p": {"electrons_per_atom": 3.2, "centre_eV": -4.49, "lower_mark_eV": -7.9, "upper_mark_eV": -1.1}, "P 3p": {"electrons_per_atom": 1.2, "centre_eV": -4.67, "lower_mark_eV": -6.7, "upper_mark_eV": -2.4}, "O 2p": {"electrons_per_atom": 5.1, "centre_eV": -2.48, "lower_mark_eV": -6.2, "upper_mark_eV": -0.3}, "Cl 3p": {"electrons_per_atom": 5.7, "centre_eV": -1.01, "lower_mark_eV": -3.1, "upper_mark_eV": -0.4}}, "shares_within_0.3_eV_of_the_valence_band_top_percent": {"O 2p": 78, "Cl 3p": 10, "Zn 3d": 7, "C 2p": 2, "N 2p": 1, "the rest": 2}, "shares_within_0.3_eV_of_the_conduction_band_bottom_percent": {"H 1s": 19, "O 2p": 5, "C 2p": 3, "P 3p": 2, "Cl 3p": 2, "N 2p": 1, "the rest": 68}, "shares_of_the_highest_filled_state_percent": {"O 2p": 82, "Cl 3p": 9, "Zn 3d": 7, "C 2p": 1, "N 2p": 1, "the rest": 1}, "shares_of_the_lowest_empty_state_percent": {"H 1s": 20, "O 2p": 4, "C 2p": 3, "P 3p": 2, "Cl 3p": 1, "N 2p": 1, "the rest": 68}}, "ground_state": {"method": "r²SCAN+rVV10", "program": "our DFT code", "energy_above_hull_meV_per_atom": 61, "magnetic_order": "none"}, "notes_on_the_results": {"notes": ["The rest of the states lies in shells that aren't named, such as most elements' outer s, or in no orbital, as between the atoms. At the conduction-band bottom it is so large that the named shells are a poor description. Most metals' empty p shells aren't projected on, so their neighbours' counts and shares take in part of that weight."]}, "run_times": {"this_property": ["Our DFT code, r²SCAN+rVV10 single point with density of states (52 atoms, 72 k-points, 416-point k-mesh for the density of states): 2.1 min on 16 vCPUs (AMD EPYC)."]}}